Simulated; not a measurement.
{"material": "amorphous SiO₂/largely crystalline HfO₂ with an oxide layer of 75% Al and 25% Ba", "family": "dipole layers between amorphous silica and largely crystalline hafnia", "design": {"dopant": "Ba", "codopant": "Al", "share": 75}, "added_cations_1e14_per_cm2": {"Al": 5.44, "Ba": 1.81}, "method": "Learned potentials made this structure. NEP89 quenched the two films, and PET-MAD relaxed them, and then, with every mass set to 25 u, melted the middle of the stack at 5000 K, held it at 3200 K for 4.5 ps, cooled it to 1400 K in 9 ps and then to 100 K, and relaxed it. r²SCAN at 500 eV (PAW, Γ point, dipole correction) then relaxed it for up to 12 steps, towards 0.12 eV/Å. Atoms tagged 0 stayed where the potentials put them, and those tagged 2 moved as one body. The undoped stacks' and crystalline oxides' values were calculated beforehand in the DFT code, with the same PAW files. A threshold shift is the vacuum step of a blank, which is the same stack with a layer of HfO₂, less this stack's.", "check_against_measurements": "This method missed its check: for six elements, differences between mean shifts were 0.32 V off, where 0.25 was allowed and predicting no change gives 0.44. That supports a large change's direction, and not its size. The other quantities are unchecked. Measured with Al alone, in other stacks: +40 mV for each 10¹⁴/cm² (Suarez-Segovia et al., IEEE Electron Device Letters), and +0.12 V for 0.56 nm of its oxide (Zheng et al., IEEE Transactions on Electron Devices, 2022). No measured shift was compared for Ba.", "limits": "There is no silicon channel, gate metal or fixed charge, and the layer was put at the interface by hand. The potentials have no explicit long-range electrostatics. PET-MAD's energies favour large dipoles more than r²SCAN's do, so it probably exaggerates differences between layers. The slab's free faces can set its gap. The melt's height is fixed by an assumed volume for each oxide, which the added thickness mostly repeats.", "note": "This is one small glass. Its step scatters from glass to glass by 0.6 to 1.2 V, depending on the layer, so only the mean of many is a prediction. A state's shares are as the DFT code divides it among the atoms, and another division would give other shares.", "zero_of_the_shifts": "The blank only adds HfO₂ to HfO₂, which should shift nothing, yet its vacuum step lies 0.26 ± 0.05 V from that of the stack with no layer, for an unknown cause. So the zero of these shifts is unsure by about that much, and those from the blank were mostly more negative than the measured ones.", "threshold_shift_of_all_cells_V": {"mean": -0.43, "standard_error": 0.08, "cells": 127, "mean_from_the_stack_with_no_layer": -0.165}, "r2SCAN": {"vacuum_step_hafnia_less_silica_eV": -2.467, "slab_gap_eV": 3.731, "highest_filled_state_shares": {"O": 0.94, "Si": 0.01, "Hf": 0.02, "Al": 0.03, "Ba": 0.0}, "lowest_empty_state_shares": {"O": 0.4, "Si": 0.0, "Hf": 0.6, "Al": 0.0, "Ba": 0.0}, "threshold_shift_V": 0.543, "largest_force_left_eV_per_angstrom": 0.048, "dopants": {"Al": {"effective_coordination_number": 4.07, "oxygen_bond_angstrom": 1.774, "share_of_its_oxygens_on_Si": 0.27, "share_of_its_oxygens_on_Hf": 0.73}, "Ba": {"effective_coordination_number": 6.86, "oxygen_bond_angstrom": 2.874, "share_of_its_oxygens_on_Si": 0.43, "share_of_its_oxygens_on_Hf": 0.64}}, "Si_O_Si_bridges": 44, "oxygens_on_one_Si": 8, "O_O_bonds": 0}, "structure_from_the_learned_potentials": {"cell_angstrom": [10.5, 10.5, 29.0], "elements": "O O O O O Si O Si O O O O Si O Si O Si O Si O O O O Si O Si Si Si O Si O O O Si O Si Si O Si Si O O Si O O Si O Si O O O O O O O Si Si O O O O Si O O O O O O Si O O Si O O O O Hf O Hf Hf Hf Hf O O O O O O O Hf O O O O O O Hf O Hf Hf O O O O O O Hf O O O O Hf O Hf O O O Hf O Hf O O O O Hf O O O O O Hf Hf Hf O O Hf Hf O O Hf O Hf Hf Hf O O O O Al Al Ba Al O O Al O Al O Ba O O O Al", "tags": "1110100010101001100111111110100100011111110100100011001110100000010000101121112222212122212111212212111121221121212122222211221222121111121121121111111111111111111", "positions_angstrom": [[4.285, 1.563, 10.673], [2.53, 7.807, 10.093], [5.615, 5.716, 11.566], [7.817, 4.798, 8.128], [10.485, 4.236, 12.284], [1.522, 1.25, 6.378], [5.402, 3.393, 7.871], [4.64, 0.647, 6.509], [5.763, 10.267, 12.892], [2.52, 8.545, 5.557], [3.971, 4.624, 9.913], [1.077, 5.396, 6.858], [4.435, 0.387, 9.603], [9.558, 6.74, 8.089], [8.636, 4.002, 6.972], [9.429, 0.956, 9.365], [2.722, 7.749, 11.701], [3.071, 0.876, 6.263], [10.462, 2.067, 8.731], [4.042, 8.533, 12.258], [1.489, 8.432, 12.514], [7.535, 6.69, 9.897], [3.661, 1.599, 13.838], [9.645, 5.444, 11.604], [9.669, 1.701, 11.858], [10.364, 8.333, 12.207], [5.488, 9.122, 11.766], [1.106, 8.886, 6.275], [9.332, 8.234, 13.409], [4.436, 5.568, 5.876], [0.708, 10.421, 5.815], [0.672, 2.769, 10.061], [4.964, 9.688, 5.875], [10.241, 6.297, 6.67], [1.336, 2.779, 5.772], [6.969, 0.937, 12.72], [4.128, 5.096, 11.455], [7.638, 0.379, 11.322], [2.083, 1.909, 14.134], [9.193, 0.472, 10.91], [3.015, 6.176, 11.968], [9.482, 4.936, 10.075], [2.011, 4.146, 6.404], [9.976, 9.575, 11.209], [1.316, 8.785, 7.901], [4.153, 4.334, 8.356], [1.523, 2.166, 12.628], [5.995, 3.208, 6.347], [0.04, 7.7, 5.892], [4.352, 5.691, 7.497], [10.376, 6.872, 11.463], [10.044, 9.108, 15.827], [7.597, 3.036, 6.241], [9.241, 5.176, 6.003], [2.953, 10.25, 9.382], [0.363, 2.758, 11.668], [6.992, 6.521, 11.428], [9.753, 3.099, 7.713], [6.656, 8.017, 11.944], [5.626, 4.54, 5.482], [3.855, 8.33, 7.796], [4.02, 8.399, 6.166], [4.667, 7.1, 5.43], [5.421, 1.825, 5.743], [1.115, 1.322, 7.922], [5.346, 9.678, 10.261], [2.792, 3.655, 7.757], [5.012, 0.698, 8.093], [2.661, 8.774, 8.819], [3.067, 4.83, 5.362], [3.96, 3.886, 12.481], [8.626, 5.834, 9.058], [3.96, 2.922, 17.837], [2.306, 5.585, 19.864], [2.285, 2.049, 23.636], [0.692, 2.909, 17.768], [4.038, 9.384, 19.334], [9.24, 1.221, 16.285], [7.535, 8.446, 23.209], [2.283, 5.86, 22.114], [0.534, 8.447, 23.212], [0.535, 3.196, 23.212], [7.535, 6.973, 21.821], [9.367, 0.343, 19.944], [0.534, 9.698, 21.627], [3.995, 0.402, 17.936], [0.535, 1.725, 21.822], [5.785, 7.301, 23.636], [0.535, 4.448, 21.629], [2.394, 6.824, 18.069], [9.282, 9.74, 23.583], [2.397, 8.337, 19.831], [0.679, 7.927, 18.125], [2.201, 5.736, 16.315], [9.283, 2.049, 23.635], [6.054, 1.499, 16.192], [4.035, 8.446, 23.213], [7.533, 1.724, 21.821], [5.802, 1.615, 18.188], [5.784, 5.86, 22.114], [0.38, 5.476, 18.052], [5.754, 3.08, 19.695], [5.836, 5.585, 20.066], [7.006, 5.388, 17.854], [2.284, 7.3, 23.638], [7.559, 0.275, 18.091], [5.783, 0.611, 22.111], [9.284, 7.299, 23.637], [3.684, 8.289, 17.611], [5.743, 0.235, 19.918], [4.032, 4.446, 21.63], [0.632, 9.401, 19.494], [7.534, 9.697, 21.626], [0.707, 4.382, 16.276], [4.032, 9.696, 21.628], [9.366, 3.097, 19.739], [2.282, 9.741, 23.586], [2.283, 0.611, 22.112], [0.534, 6.974, 21.822], [9.284, 0.611, 22.11], [5.784, 2.05, 23.636], [5.783, 4.492, 23.588], [7.942, 0.931, 13.964], [9.219, 5.667, 19.888], [7.534, 3.196, 23.212], [4.034, 1.724, 21.823], [7.101, 9.503, 15.623], [4.034, 6.972, 21.825], [7.532, 4.447, 21.628], [2.281, 4.491, 23.589], [7.539, 4.204, 19.517], [9.284, 5.86, 22.113], [7.539, 9.458, 19.564], [7.591, 2.786, 18.041], [9.327, 4.577, 15.888], [2.358, 1.649, 18.356], [4.049, 4.229, 19.507], [9.284, 4.489, 23.585], [2.286, 0.358, 19.921], [9.217, 1.602, 18.305], [5.785, 9.742, 23.585], [0.554, 4.206, 19.579], [8.444, 8.146, 15.218], [4.034, 3.195, 23.213], [8.8, 7.062, 17.04], [9.201, 8.337, 19.527], [5.967, 8.196, 19.07], [1.896, 3.264, 15.039], [5.783, 6.506, 18.563], [8.016, 5.62, 16.379], [4.459, 9.847, 15.316], [0.158, 0.146, 16.063], [4.278, 5.711, 18.082], [0.686, 0.313, 17.863], [9.728, 6.909, 18.511], [1.496, 0.708, 15.071], [7.59, 0.724, 15.652], [7.163, 6.469, 15.154], [4.398, 4.262, 15.321], [6.154, 2.302, 12.619], [2.294, 3.042, 19.8], [8.164, 5.722, 12.234], [4.45, 2.211, 12.291]]}, "structure_after_r2SCAN": {"cell_angstrom": [10.5, 10.5, 29.0], "elements": "O O O O O Si O Si O O O O Si O Si O Si O Si O O O O Si O Si Si Si O Si O O O Si O Si Si O Si Si O O Si O O Si O Si O O O O O O O Si Si O O O O Si O O O O O O Si O O Si O O O O Hf O Hf Hf Hf Hf O O O O O O O Hf O O O O O O Hf O Hf Hf O O O O O O Hf O O O O Hf O Hf O O O Hf O Hf O O O O Hf O O O O O Hf Hf Hf O O Hf Hf O O Hf O Hf Hf Hf O O O O Al Al Ba Al O O Al O Al O Ba O O O Al", "tags": "1110100010101001100111111110100100011111110100100011001110100000010000101121112222212122212111212212111121221121212122222211221222121111121121121111111111111111111", "positions_angstrom": [[4.356, 1.601, 10.61], [2.599, 7.776, 10.08], [5.674, 5.819, 11.436], [7.817, 4.798, 8.128], [10.316, 3.979, 12.284], [1.522, 1.25, 6.378], [5.402, 3.393, 7.871], [4.64, 0.647, 6.509], [5.943, 10.336, 12.819], [2.52, 8.545, 5.557], [3.964, 4.623, 9.914], [1.077, 5.396, 6.858], [4.465, 0.384, 9.588], [9.558, 6.74, 8.089], [8.636, 4.002, 6.972], [9.482, 0.908, 9.323], [2.838, 7.766, 11.682], [3.071, 0.876, 6.263], [10.462, 2.067, 8.731], [4.144, 8.593, 12.228], [1.58, 8.425, 12.459], [7.616, 6.771, 9.893], [4.008, 1.676, 13.706], [9.646, 5.296, 11.622], [10.143, 1.254, 11.848], [10.491, 8.201, 12.081], [5.598, 9.167, 11.732], [1.106, 8.886, 6.275], [9.43, 8.318, 13.25], [4.436, 5.568, 5.876], [0.708, 10.421, 5.815], [0.671, 2.777, 10.045], [4.964, 9.688, 5.875], [10.241, 6.297, 6.67], [1.336, 2.779, 5.772], [7.202, 0.944, 12.586], [4.221, 5.143, 11.419], [7.875, 0.259, 11.272], [2.455, 2.043, 14.013], [9.414, 0.244, 10.805], [3.127, 6.199, 11.998], [9.468, 4.915, 10.066], [2.011, 4.146, 6.404], [10.085, 9.262, 10.895], [1.316, 8.785, 7.901], [4.153, 4.334, 8.356], [1.794, 2.336, 12.564], [5.995, 3.208, 6.347], [0.04, 7.7, 5.892], [4.352, 5.691, 7.497], [10.551, 6.633, 11.621], [10.368, 9.27, 15.615], [7.597, 3.036, 6.241], [9.241, 5.176, 6.003], [2.979, 10.232, 9.429], [0.483, 2.613, 11.653], [7.072, 6.581, 11.408], [9.753, 3.099, 7.713], [6.749, 8.06, 11.963], [5.626, 4.54, 5.482], [3.855, 8.33, 7.796], [4.02, 8.399, 6.166], [4.667, 7.1, 5.43], [5.421, 1.825, 5.743], [1.115, 1.322, 7.922], [5.432, 9.71, 10.231], [2.792, 3.655, 7.757], [5.012, 0.698, 8.093], [2.661, 8.774, 8.819], [3.067, 4.83, 5.362], [4.237, 3.938, 12.461], [8.626, 5.834, 9.058], [4.443, 3.086, 17.657], [2.798, 5.74, 19.663], [2.792, 2.205, 23.435], [1.163, 3.078, 17.58], [4.524, 9.542, 19.142], [9.649, 1.388, 16.088], [8.042, 8.602, 23.008], [2.79, 6.016, 21.912], [1.041, 8.604, 23.01], [1.042, 3.352, 23.01], [8.042, 7.129, 21.62], [9.851, 0.506, 19.749], [1.041, 9.854, 21.425], [4.476, 0.565, 17.758], [1.042, 1.881, 21.62], [6.293, 7.457, 23.434], [1.042, 4.604, 21.427], [2.882, 6.982, 17.868], [9.789, 9.896, 23.381], [2.887, 8.503, 19.645], [1.164, 8.092, 17.924], [2.673, 5.932, 16.118], [9.79, 2.205, 23.434], [6.487, 1.749, 16.038], [4.542, 8.602, 23.011], [8.04, 1.88, 21.62], [6.274, 1.792, 18.022], [6.291, 6.016, 21.912], [0.856, 5.644, 17.862], [6.238, 3.248, 19.521], [6.337, 5.758, 19.868], [7.5, 5.511, 17.683], [2.791, 7.456, 23.436], [8.034, 0.451, 17.897], [6.29, 0.767, 21.909], [9.791, 7.455, 23.435], [4.16, 8.456, 17.426], [6.242, 0.388, 19.734], [4.539, 4.602, 21.429], [1.117, 9.562, 19.29], [8.041, 9.853, 21.424], [1.186, 4.577, 16.08], [4.539, 9.852, 21.426], [9.864, 3.259, 19.554], [2.789, 9.897, 23.384], [2.791, 0.767, 21.91], [1.042, 7.13, 21.621], [9.791, 0.768, 21.909], [6.291, 2.206, 23.434], [6.291, 4.648, 23.386], [8.179, 1.032, 13.821], [9.723, 5.837, 19.698], [8.041, 3.352, 23.01], [4.542, 1.88, 21.621], [7.407, 9.67, 15.564], [4.541, 7.129, 21.624], [8.039, 4.603, 21.427], [2.788, 4.647, 23.387], [8.034, 4.364, 19.332], [9.792, 6.016, 21.911], [8.028, 9.622, 19.359], [8.075, 2.95, 17.873], [9.81, 4.768, 15.669], [2.828, 1.817, 18.149], [4.537, 4.395, 19.307], [9.791, 4.646, 23.383], [2.764, 0.523, 19.711], [9.699, 1.773, 18.114], [6.292, 9.898, 23.383], [1.046, 4.363, 19.377], [8.73, 8.312, 15.108], [4.541, 3.352, 23.011], [9.236, 7.209, 16.874], [9.692, 8.501, 19.328], [6.467, 8.352, 18.866], [2.366, 3.39, 14.937], [6.291, 6.662, 18.351], [8.476, 5.758, 16.198], [4.764, 9.971, 15.207], [0.538, 0.277, 15.883], [4.773, 5.884, 17.896], [1.126, 0.462, 17.664], [10.211, 7.074, 18.313], [1.901, 0.839, 14.955], [7.968, 0.873, 15.525], [7.49, 6.596, 15.07], [4.969, 4.333, 15.121], [6.449, 2.33, 12.344], [2.785, 3.196, 19.601], [8.181, 5.708, 12.223], [4.727, 2.278, 12.154]]}, "run_times": ["melt and quench of 2 cells with the learned potential PET-MAD, 64 runs (163 atoms): 2,420 to 5,878 s each on 4 vCPUs (AMD EPYC, Intel Xeon).", "r²SCAN relaxation, 127 runs (163 atoms): 106 to 1,000 s each on 16 vCPUs (AMD EPYC, Intel Xeon).", "HSE06 single point, 4 runs (163 atoms): 404 to 1,352 s each on 16 vCPUs (AMD EPYC, Intel Xeon)."]}